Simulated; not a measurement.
{"formula": "C15H18N2O4S", "space_group": "P-1", "property": "refractive index and optical absorption", "method": {"name": "r²SCAN+rVV10 by independent particles, moved to HSE06's gap, without excitons, local fields, phonons or spin–orbit coupling", "program": "dft", "known_error": "In our tests on three crystals of molecules or rare-gas atoms the refractive index was 6 to 9% too high, partly because their relaxed cells are denser than the measured ones."}, "notes": ["Local fields, which are strong in a molecule or a molecular ion, would lower the index most along its bonds, and can halve the birefringence, though they hardly changed a carbonate's.", "The onsets rest on HSE06's gap, which is too narrow in such crystals, and leave out excitons, which lower a real edge and so take back much of that error, or reverse it. In our two tests, that gap lay 0.3 and 0.4 eV above the measured edge of absorption.", "Coordinates of k are in the reciprocal axes of the conventional cell.", "The remaining notes are on the crystal's structure and ground state.", "In a crystal of molecules, the gap in r²SCAN+rVV10 was typically 35 to 45% narrower than by G₀W₀ in our tests."], "values": {"refractive_index_at_long_wavelengths": 1.73, "electronic_permittivity": 2.98, "refractive_index_at_589_nm": 1.77, "refractive_index_at_589_nm_by_polarisation": {"nearly perpendicular to the bc plane": 1.58, "at 3° from c": 1.85, "at 8° from b": 1.86}, "birefringence_at_long_wavelengths": 0.239, "birefringence_at_589_nm": 0.281, "abbe_number": 21, "onset_of_direct_absorption_at_1_per_μm_eV": 3.83, "onset_above_band_gap_eV": 0.04, "onset_of_direct_absorption_at_10_per_μm_eV": 3.83, "direct_absorption_at_589_nm_per_μm": 0, "efficiency_of_an_ideal_solar_cell_0.5_μm_thick_by_direct_absorption_percent": 0.2}, "structure": {"cell": {"a": 8.088, "b": 9.72, "c": 10.288, "alpha": 94.61, "beta": 108.71, "gamma": 107.03}, "sites": [["C", "2i", 0.0085, 0.1233, 0.1744], ["C", "2i", 0.0159, 0.0864, 0.7094], ["C", "2i", 0.1787, 0.99, 0.9056], ["C", "2i", 0.1898, 0.1243, 0.839], ["C", "2i", 0.2273, 0.6383, 0.1483], ["C", "2i", 0.2291, 0.6288, 0.7217], ["C", "2i", 0.2375, 0.642, 0.859], ["C", "2i", 0.2464, 0.5062, 0.6553], ["C", "2i", 0.253, 0.6158, 0.2955], ["C", "2i", 0.2546, 0.5287, 0.932], ["C", "2i", 0.2612, 0.3994, 0.8628], ["C", "2i", 0.2622, 0.393, 0.7265], ["C", "2i", 0.2687, 0.2721, 0.9303], ["C", "2i", 0.3162, 0.0357, 0.8362], ["C", "2i", 0.4164, 0.0934, 0.3216], ["H", "2i", -0.0091, 0.7648, 0.8057], ["H", "2i", 0.0413, 0.1112, 0.6148], ["H", "2i", 0.0736, 0.8558, 0.27], ["H", "2i", 0.1013, 0.1224, 0.1171], ["H", "2i", 0.1209, 0.5982, 0.3103], ["H", "2i", 0.2304, 1.004, 0.0183], ["H", "2i", 0.3533, 0.7168, 0.3662], ["H", "2i", 0.2115, 0.7173, 0.6669], ["H", "2i", 0.2339, 0.7401, 0.9127], ["H", "2i", 0.2493, 0.4981, 0.5505], ["H", "2i", 0.2795, 0.2983, 0.6768], ["H", "2i", 0.2905, 0.977, 0.7339], ["H", "2i", 0.3039, 0.4589, 0.1165], ["H", "2i", 0.3021, 0.525, 0.3222], ["H", "2i", 0.3566, 0.9751, 0.2829], ["H", "2i", 0.4189, 0.1538, 0.237], ["H", "2i", 0.4607, 0.0864, 0.9035], ["H", "2i", 0.4446, 0.8807, 0.6012], ["O", "2i", 0.1772, 0.739, 0.1044], ["O", "2i", 0.3077, 0.0868, 0.534], ["O", "2i", 0.3304, 0.3061, 0.4226], ["O", "2i", 0.3356, 0.2851, 0.0583], ["N", "2i", 0.0672, 0.0747, 0.3091], ["N", "2i", 0.2649, 0.5389, 0.0704], ["S", "2i", 0.2849, 0.1498, 0.4097]], "relaxed_in": "r²SCAN+rVV10", "starting_structure": "a measured one from the Crystallography Open Database"}, "ground_state": {"method": "r²SCAN+rVV10", "program": "dft", "energy_above_hull_meV_per_atom": 214, "magnetic_order": "none"}, "notes_on_the_results": {"notes": ["Every transition is moved up by 0.77 eV, which makes the least direct gap 3.83 eV, as in HSE06. The band gap in HSE06 is 3.79 eV, and without phonons nothing is absorbed between the two.", "The transition across r²SCAN+rVV10's least direct gap, at a point near k = (0.07, 0.43, −0.25), is weak: its Kane energy 2|p|²/m is 0.51 eV, as a mean over polarisations. The first transition at that point whose mean Kane energy is 1 eV or more lies 1.15 eV higher. But absorption is strong just above that gap, so the transition across the least direct gap doesn't describe the edge.", "Some polarisation reaches 1 per μm at 3.83 eV, and at 4.11 eV all of them do, a spread of 0.29 eV. The first polarisation lies at 34° from b and the last nearly perpendicular to the bc plane, 76° apart.", "Up to 11 eV, the mean ε₂, smoothed by 0.1 eV, has peaks of 1.6 at 3.9 eV, 2.9 at 5.0 eV, 1.5 at 6.1 eV and 1.4 at 7.3 eV.", "The remaining notes are on the crystal's structure and ground state.", "Its volume ends 7% smaller than in the measured structure from which it began. The calculation leaves out thermal and zero-point expansion."]}, "run_times": {"this_property": ["HSE06 single point with band energies (80 atoms, 12 k-points, bands at 8 k-points): 50 s on 32 vCPUs (Intel Xeon).", "r²SCAN+rVV10 single point with independent-particle optics (80 atoms, 36 k-points, 300 bands, k·p interpolation between the k-points): 95 s on 16 vCPUs (Intel Xeon).", "r²SCAN+rVV10 single point with independent-particle optics (80 atoms, 36 k-points, 1 k-point for the optics, 109 empty bands): 79 s on 16 vCPUs (Intel Xeon).", "Together these used 73 vCPU-minutes."]}}